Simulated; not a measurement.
{"series": "Capture at the levels of H_i in diamond", "what_changes": "the charge", "about": "These values are gathered from the members' own records, and the series may have further members that aren't given here. A pair of members is compared in the methods that have both. The methods disagree on it if two put it in opposite orders, each by more than any stated margin, and it's otherwise too close to tell if one is within that margin. Signs are counted likewise. A percentage is null where the mean size is within the margin. Agreement between methods doesn't show that they're right.", "quantities": [{"quantity": "the level above the valence band, in eV", "methods_and_checks": ["DFT, in supercells of 120 to 224 sites, with the screened hybrid HSE06, r²SCAN with 1/ε∞ of exact exchange (DD-r²SCAN), the middle-range hybrid HISS and plain r²SCAN. Each has its own band edges and its own curves, along the line between the two charges' minima. A small v is a vacancy. HSE06's levels passed their lab check, missing 55 measured ones, mostly in Si, Ge and GaN, by 0.13 eV on average (10% of the gap), while HISS's and r²SCAN's failed it. HSE06's differences within a host missed by 0.14 eV, nearly their own mean size, its only three in oxides were about 0.4 eV too shallow, and no gate oxide or silicon nitride was checked."], "members": [{"member": "(+1/0)", "note": "Its own record has further notes.", "HSE06": 1.54, "DD-r²SCAN": 1.55, "HISS": 1.81}, {"member": "(0/-1)", "HSE06": 3.93, "DD-r²SCAN": 4.12, "HISS": 4.45, "r²SCAN": 3.36}]}, {"quantity": "the mean of the two charges' relaxation energies, in eV", "methods_and_checks": ["DFT, in supercells of 120 to 224 sites, with the screened hybrid HSE06, r²SCAN with 1/ε∞ of exact exchange (DD-r²SCAN), the middle-range hybrid HISS and plain r²SCAN. Each has its own band edges and its own curves, along the line between the two charges' minima. A small v is a vacancy. These missed their lab check: 20 in HSE06, mostly in GaN, were too large by 0.17 eV on average (53% of their mean), as an offset and not a factor, though changes within a host were good to 28%."], "members": [{"member": "(+1/0)", "note": "Its own record has further notes.", "HSE06": 0.73, "DD-r²SCAN": 0.58, "HISS": 0.75, "r²SCAN": 0.44}, {"member": "(0/-1)", "HSE06": 0.12, "DD-r²SCAN": 0.12, "HISS": 0.13, "r²SCAN": 0.1}], "agreement": {"margin": 0.03, "all methods": {"on_each_member's_sign": {"agree": 2, "disagree": 0}, "on_each_pair's_order": {"disagree": 0}}, "DD-r²SCAN against HSE06": {"on_each_member's_sign": {"agree": 2, "disagree": 0}, "on_each_pair's_order": {"disagree": 0}, "mean_difference": -0.075, "mean_absolute_difference_as_percent_of_the_mean_size": 17.6, "mean_absolute_difference_in_changes_between_members_as_percent_of_their_mean_size": 24.6}, "HISS against HSE06": {"on_each_member's_sign": {"agree": 2, "disagree": 0}, "on_each_pair's_order": {"disagree": 0}, "mean_difference": 0.015, "mean_absolute_difference_as_percent_of_the_mean_size": 3.5, "mean_absolute_difference_in_changes_between_members_as_percent_of_their_mean_size": 1.6}, "r²SCAN against HSE06": {"on_each_member's_sign": {"agree": 2, "disagree": 0}, "on_each_pair's_order": {"disagree": 0}, "mean_difference": -0.155, "mean_absolute_difference_as_percent_of_the_mean_size": 36.5, "mean_absolute_difference_in_changes_between_members_as_percent_of_their_mean_size": 44.3}}}, {"quantity": "the classical barrier to capturing an electron, in eV, where the level is in the gap and the curves give one under 2.5", "methods_and_checks": ["DFT, in supercells of 120 to 224 sites, with the screened hybrid HSE06, r²SCAN with 1/ε∞ of exact exchange (DD-r²SCAN), the middle-range hybrid HISS and plain r²SCAN. Each has its own band edges and its own curves, along the line between the two charges' minima. A small v is a vacancy. These missed their lab check: half of 16 in HSE06 were 0.12 to 2.3 eV where the measured activation energy is under 0.09, so a high one doesn't show that the real capture is slow."], "members": [{"member": "(+1/0)", "note": "Its own record has further notes. HSE06's, DD-r²SCAN's, HISS's and r²SCAN's rest on an extended curve."}, {"member": "(0/-1)"}]}]}